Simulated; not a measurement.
{"formula": "Rb2GdGaSi4O12", "space_group": "C2/c", "property": "electric field gradients and quadrupole couplings", "method": {"name": "r²SCAN", "program": "dft", "known_error": "In our tests on 74 crystals, none a known magnet or with a U, 83 quadrupole couplings lay typically 10% from the measured ones, but small ones can be far off, and in four salts with nearly degenerate d orbitals Fe's Mössbauer splittings were mostly 1.6 to 3 times too large."}, "notes": ["The gradients are for atoms at rest. Vzz is the tensor's principal value of largest size. A coupling is the size of eQVzz/h, for the isotope's tabulated quadrupole moment Q (Stone, IAEA, INDC(NDS)-0833, 2021). A site's number counts its element's sites in the structure's order.", "Spin–orbit coupling is left out, which can move the gradients at and beside Gd. In our tests it moved some heavy elements' by next to nothing, and Bi's in Bi₂Se₃ by over half.", "The gradient at Gd is less sure than the known error says: in our tests on three metals, Gd's was 0.4 to 1.6 times the measured one.", "The gradients are those of the magnetic state, whose order, uneven filling of the orbitals or slight distortion can give a site a gradient or an asymmetry that the structure's symmetry forbids. Where it makes a site's atoms differ, the largest is given. An NQR line leaves out the hyperfine field of that order, which would split it.", "The remaining notes are on the crystal's structure and ground state.", "The gap in r²SCAN is typically 20 to 30% too narrow, by our tests.", "r²SCAN can choose the wrong magnetic order, or give one to a crystal that really has none."], "caution": "Some of these results are doubtful; see the notes after them.", "structure": {"cell": {"a": 26.994, "b": 7.323, "c": 14.933, "beta": 123.27}, "sites": [["Rb", "8f", 0.0353, 0.2355, 0.4545], ["Rb", "8f", 0.1916, 0.0049, 0.9657], ["Gd", "8f", 0.2309, 0.2179, 0.7505], ["Ga", "8f", 0.0697, 0.199, 0.7258], ["Si", "8f", 0.0621, 0.2708, 0.922], ["Si", "8f", 0.1194, 0.1417, 0.1605], ["Si", "8f", 0.1622, 0.4756, 0.2959], ["Si", "8f", 0.1673, 0.4705, 0.508], ["O", "8f", 0.0056, 0.3252, 0.6208], ["O", "8f", 0.0672, 0.1381, 0.8412], ["O", "8f", 0.0729, 0.0105, 0.1652], ["O", "8f", 0.0923, 0.1549, 0.0324], ["O", "8f", 0.0972, 0.4616, 0.9415], ["O", "8f", 0.1126, 0.3442, 0.2005], ["O", "8f", 0.1407, 0.312, 0.772], ["O", "8f", 0.172, 0.2935, 0.5752], ["O", "8f", 0.176, 0.4032, 0.4108], ["O", "8f", 0.1874, 0.0779, 0.2266], ["O", "8f", 0.2119, 0.3651, 0.0736], ["O", "8f", 0.2224, 0.4795, 0.2985]], "relaxed_in": "r²SCAN", "starting_structure": "a measured one from the Crystallography Open Database"}, "values": {"sites": {"Rb1": {"Vzz_1e21_V_per_m2": -4.94, "asymmetry": 0.61, "isotope": "87Rb", "quadrupole_coupling_size_MHz": 16.0, "highest_NQR_line_MHz": 8.45}, "Rb2": {"Vzz_1e21_V_per_m2": -2.13, "asymmetry": 0.75, "isotope": "87Rb", "quadrupole_coupling_size_MHz": 6.88, "highest_NQR_line_MHz": 3.75}, "Gd": {"Vzz_1e21_V_per_m2": 23.2, "asymmetry": 0.41, "isotope": "155Gd", "quadrupole_coupling_size_MHz": 713, "highest_NQR_line_MHz": 366}, "Ga": {"Vzz_1e21_V_per_m2": 2.77, "asymmetry": 0.48, "Vzz_axis": "at 49° to its shortest bond (to O)", "isotope": "69Ga", "quadrupole_coupling_size_MHz": 11.4, "highest_NQR_line_MHz": 5.93}, "Si1": {"Vzz_1e21_V_per_m2": 1.35, "asymmetry": 0.68}, "Si2": {"Vzz_1e21_V_per_m2": -2.65, "asymmetry": 0.44}, "Si3": {"Vzz_1e21_V_per_m2": -1.06, "asymmetry": 0.47}, "Si4": {"Vzz_1e21_V_per_m2": -3.83, "asymmetry": 0.82}, "O1": {"Vzz_1e21_V_per_m2": 7.33, "asymmetry": 0.58, "isotope": "17O", "quadrupole_coupling_size_MHz": 4.54, "highest_NQR_line_MHz": 1.29}, "O2": {"Vzz_1e21_V_per_m2": 7.32, "asymmetry": 0.6, "isotope": "17O", "quadrupole_coupling_size_MHz": 4.53, "highest_NQR_line_MHz": 1.28}, "O3": {"Vzz_1e21_V_per_m2": 7.84, "asymmetry": 0.35, "isotope": "17O", "quadrupole_coupling_size_MHz": 4.85, "highest_NQR_line_MHz": 1.42}, "O4": {"Vzz_1e21_V_per_m2": 8.66, "asymmetry": 0.2, "isotope": "17O", "quadrupole_coupling_size_MHz": 5.36, "highest_NQR_line_MHz": 1.6}, "O5": {"Vzz_1e21_V_per_m2": 7.77, "asymmetry": 0.24, "isotope": "17O", "quadrupole_coupling_size_MHz": 4.81, "highest_NQR_line_MHz": 1.43}, "O6": {"Vzz_1e21_V_per_m2": 7.81, "asymmetry": 0.43, "isotope": "17O", "quadrupole_coupling_size_MHz": 4.83, "highest_NQR_line_MHz": 1.4}, "O7": {"Vzz_1e21_V_per_m2": 6.42, "asymmetry": 0.84, "isotope": "17O", "quadrupole_coupling_size_MHz": 3.97, "highest_NQR_line_MHz": 1.08}, "O8": {"Vzz_1e21_V_per_m2": 4.34, "asymmetry": 0.08, "isotope": "17O", "quadrupole_coupling_size_MHz": 2.69, "highest_NQR_line_MHz": 0.805}, "O9": {"Vzz_1e21_V_per_m2": 8.3, "asymmetry": 0.32, "isotope": "17O", "quadrupole_coupling_size_MHz": 5.14, "highest_NQR_line_MHz": 1.51}, "O10": {"Vzz_1e21_V_per_m2": 4.32, "asymmetry": 0.6, "isotope": "17O", "quadrupole_coupling_size_MHz": 2.68, "highest_NQR_line_MHz": 0.756}, "O11": {"Vzz_1e21_V_per_m2": 4.41, "asymmetry": 0.16, "isotope": "17O", "quadrupole_coupling_size_MHz": 2.73, "highest_NQR_line_MHz": 0.814}, "O12": {"Vzz_1e21_V_per_m2": 3.8, "asymmetry": 0.27, "isotope": "17O", "quadrupole_coupling_size_MHz": 2.35, "highest_NQR_line_MHz": 0.695}}}, "ground_state": {"method": "r²SCAN", "program": "dft", "energy_above_hull_meV_per_atom": 0, "magnetic_order": "antiferromagnetic", "kind_of_order_is_decided_in_this_method": false}, "notes_on_the_results": {"notes": ["By Löwdin's projections, Ga's p orbital along the axis of Vzz holds 0.40 electrons, and the two across it 0.42 each on average. These counts move charge from anions to cations, so they compare only between sites with like neighbours, and to about 0.03 electron. In our tests an imbalance of under 0.2 electron followed the gradient poorly.", "Where the asymmetry is near 1, Vzz's sign and axis say little.", "The remaining notes are on the crystal's structure and ground state.", "The magnetic order is undecided, since the lowest states are too close to rank with confidence.", "The gap depends on the order: in r²SCAN and on the same k-points, another state, with a net moment of 3.5 μB per formula unit, has a gap that is 0.06 eV narrower."]}, "run_times": {"this_property": ["r²SCAN single point with electric field gradients (80 atoms, 40 k-points, spin-polarised): 18 min on 16 vCPUs (Intel Xeon).", "r²SCAN single point (80 atoms, 40 k-points, spin-polarised): 7.6 min on 16 vCPUs (AMD EPYC).", "Together these used 6.8 vCPU-hours."]}}